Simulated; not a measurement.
{"subject": "cubic BN with Be on 6.25% of the B sites (5.3×10²¹ cm⁻³)", "series": ["Dopants on 6.25% of the B sites of cubic BN (5.3×10²¹ cm⁻³)", "Be on B in cubic BN"], "host": {"name": "cubic BN", "space_group": "F-43m", "conventional_vectors_ang": {"a": [3.61, 0.0, 0.0], "b": [0.0, 3.61, 0.0], "c": [0.0, 0.0, 3.61]}, "about": "Its lattice was relaxed beforehand in our DFT code, with r²SCAN.", "conduction_edge_at": "X", "valence_edge_at": "Γ"}, "cell": {"about": "One neutral dopant in a periodic cell with the undoped lattice, so the dopants form an ordered array, all of them substitutional, with no pairs, clusters or compensating defects. It doesn't show whether so much can be dissolved, or how much of it would be active in a real sample. In particular, one neutral dopant can't form a negative DX centre by taking another's electron.", "formula": "B15N16Be", "nearest_dopants_apart_ang": 6.3, "vectors_ang": [[-3.61, 3.61, 3.61], [3.61, -3.61, 3.61], [3.61, 3.61, -3.61]]}, "structure": {"method": "r²SCAN in VASP 6.6.1 (our patched build), on a k-mesh of 4×4×4, shifted off Γ, with our own optimiser. PBEsol first relaxed 6 starts with no symmetry in a cell of 64 atoms: the dopant on its site, with its neighbours moved out or in, with a bond broken in either of two ways, and shaken. r²SCAN then relaxed the lowest few there, each with the symmetry that it nearly had, and the best once more with no symmetry and a bond stretched. The lowest, and up to three others that might be lower at this concentration, were then relaxed in this cell. A form with less symmetry is taken only if it's lower by about 0.03 eV. In r²SCAN, a dopant whose valence differs from the replaced atom's began with a moment, and unless one is given lost it, or was lower without it. A hybrid's own relaxation, which wasn't run, might trap a carrier that this leaves free.", "site": "B site, beside 4 N", "point_group": "-43m", "keeps_the_site's_symmetry": true, "dopant's_move_ang": 0.0, "bonds_ang": ["N 1.650", "N 1.650", "N 1.650", "N 1.650"], "the_replaced_atom's_bonds_ang": ["N 1.563", "N 1.563", "N 1.563", "N 1.563"], "atoms_near_the_dopant_ang": ["Be 0.000 0.000 0.000", "N 0.953 -0.953 -0.953", "N -0.953 -0.953 0.953", "N -0.953 0.953 -0.953", "N 0.953 0.953 0.953", "B -0.015 -1.804 1.804", "B -0.015 1.804 -1.804", "B -1.804 -0.015 1.804", "B 1.804 1.804 0.015", "B 1.804 0.015 1.804", "B -1.804 1.804 -0.015", "B 0.015 1.804 1.804", "B 0.015 -1.804 -1.804", "B 1.804 -0.015 -1.804", "B 1.804 -1.804 -0.015", "B -1.804 0.015 -1.804", "B -1.804 -1.804 0.015", "N 0.892 -2.705 0.892", "N -2.705 -0.892 -0.892", "N 0.892 0.892 -2.705", "N 2.705 0.892 -0.892", "N 2.705 -0.892 0.892", "N 0.892 2.705 -0.892", "N 0.892 -0.892 2.705", "N -2.705 0.892 0.892", "N -0.892 2.705 0.892", "N -0.892 0.892 2.705", "N -0.892 -0.892 -2.705", "N -0.892 -2.705 -0.892"]}, "lattice_strain": {"method": "r²SCAN in VASP 6.6.1 (our patched build): the doped cell's stress, less the undoped cell's and corrected for the plane waves' cutoff and the forces left on its atoms, over the host's stiffness. This is the strain that would free the cell, to first order, averaged over the dopant's orientations. It includes the free carriers' own effect. The bands below are at the undoped lattice, and the gap's further change is the undoped host's under this strain, in r²SCAN.", "known_error": "Against measured lattices, for 17 dopants in Si, Ge, diamond, GaAs, GaSb and two oxides, the median error in the strain over the dopants' density was 0.25 Å³, or 9%, with every sign right, which passed our check. In those oxides, Nb's in SrTiO₃ was 1% too large, and Sn's in In₂O₃ 37% too small. It has no layered host.", "mean_linear_strain_percent": 0.45, "linear_strain_over_the_dopants'_density_ang3": 0.85, "gap's_further_change_eV": -0.018}, "bands": {"method": "Each method is a self-consistent run in VASP 6.6.1 (our patched build) on the structure above, with a Gaussian smearing of 0.08 eV and no spin–orbit coupling. Our own script unfolds its orbitals by projecting them on the host's Bloch states. A doped cell's band edge is where most of the weight of the host's edge state has gone, so the dopant's own states may lie in the gap beyond it. Where the dopant splits degenerate states, an edge or valley is the mean of those that fold onto one k-point of the cell. Changes are from the same cell with no dopant, and an edge's own shift is against the mean potential at the cores of the host's atoms beyond the dopant's neighbours. A share on an atom is that of the weight within all the atoms' spheres. Carriers count as free where over half of their orbital (or 35%, if that gives a whole number of them) lies on the host's few states nearest the edge, or nearly all on its nearest dozen, and the edge itself holds some. Two filled orbitals that share one such state evenly count as one. The plane waves reach 430 eV, with the PAW files B_GW, Be_GW and N_GW. The undoped host's Fermi surface for that many carriers comes from fine k-meshes of its primitive cell, in the same method, at 0 K, and gives the rigid bands' values. The unfolded band's shift and slope at 4 pairs of k-points then give the values with the dopant, and those with the same carriers in a uniform background in its place. Those points lie away from the array's Bragg planes, on HSE06's surface for the nearest of 0.5, 1, 2 or 3 carriers in the cell. An ordered array also slows an orbital just by mixing in the host's states that it folds nearby, as a random alloy wouldn't. So the slope is divided by that which the same mixture of up to 14 of the nearest would have in the rigid bands. The Fermi level and the edges keep the array's repulsion between those states, except among nearly level ones, whose mean is taken. The optical mass is ne²/ε₀ωp², with ωp unscreened, so a measured plasma edge lies lower by about √ε∞. It has no enhancement by phonons. None of these functionals has the carriers' dynamical screening, which narrows a real doped crystal's gap, and only the hybrid has part of their exchange. The array folds host states near the valence edge onto each other, and the dopant's self-consistent potential mixes them. The scattering potential is the root-mean-square matrix element between those that first become nearly level, about 0.47 eV from the edge and 1.23 Å⁻¹ apart, times the cell's volume. Where a second band is nearly level at the same wavevector, the mean includes the element with it too, which may be zero by symmetry. In the Born approximation the rate of scattering between them goes as its square. It isn't a mobility, and says nothing of scattering between other states. It's left out where the dopant mixes them strongly with further levels.", "known_error": "The masses missed our check against measured plasma energies: for 10 pairs of host and dopant, HSE06's median error was 32%, and the meta-GGAs' 19 to 34%. In HSE06, Mo in In₂O₃ got no mass, and counts as a miss. P in Ge was within 1%, Sn in In₂O₃ about 10% too light, C in GaAs 45% too heavy, and Nb in SrTiO₃ 65% too light. Two labs' masses for Al in ZnO themselves differ by a factor of 1.8. The rise of the absorption edge, or of the Fermi level over the valence edge, missed our check: for 10 donors in oxides and GaN, HSE06's was always above the measured one, by a median of 0.24 eV, or 82%, and the meta-GGAs' by 0.23 to 0.29 eV. It had the right order in 39 of the 41 pairs of one lab's samples that differ by over 0.05 eV. The gap's narrowing by carriers missed our check: for Si in β-Ga₂O₃ and Zn in GaAs, HSE06 gave only about 12% of that inferred from measurements, and the meta-GGAs about 5%. In our tests on F in ZnO and Al in Si, a cutoff of 620 eV with finer grids moved the meta-GGAs' change of gap, Fermi level and mass by at most 1%. For Al in 54 atoms of Si, a finer k-mesh moved HSE06's by 3%, 1% and under 1%. The array's shape matters. For 147 dopants in two shapes of cell, scaled to one concentration, r²SCAN's change of gap differed by a median of 0.012 eV (28% of it), and for one in ten by over 0.04 eV, or more than its own size. Between two shapes of cell, for 120 donors and acceptors in r²SCAN, the dopant's effect on the Fermi level differed by a median of 0.006 eV (2% of its depth), and for one in ten by over 0.04 eV (9%). Its effect on the mass differed by under 4% of the mass for nine in ten.", "HSE06, a screened hybrid": {"k_mesh": "3×3×3, through Γ", "spin": "It was run without spin.", "outcome": "Each dopant gives 1 free hole to the host's valence band, or 5.3×10²¹ cm⁻³.", "undoped_gap_eV": 5.787, "gap_change_eV": -0.151, "conduction_edge": {"shift_eV": 0.206, "weight_kept_percent": 99, "on_the_dopant_percent": 3.3}, "valence_edge": {"shift_eV": 0.357, "weight_kept_percent": 95, "on_the_dopant_percent": 2.5}, "free_holes": {"with_the_dopant": {"fermi_level_below_the_valence_edge_eV": 0.495, "fermi_level_below_the_conduction_edge_eV": 6.131, "optical_mass_in_electron_masses": 0.749, "unscreened_plasma_energy_eV": 3.13}, "undoped_in_a_uniform_background": {"gap_change_eV": -0.043, "fermi_level_below_the_valence_edge_eV": 0.564, "optical_mass_in_electron_masses": 0.711, "unscreened_plasma_energy_eV": 3.21}, "undoped_with_rigid_bands": {"fermi_level_below_the_valence_edge_eV": 0.521, "optical_mass_in_electron_masses": 0.736, "unscreened_plasma_energy_eV": 3.16, "states_at_the_fermi_level_per_eV_cm3": 1.6e+22}}, "band_at_the_fermi_surface": {"slope_over_the_undoped_band's": 0.98, "at_each_pair_of_k_points": [1.01, 0.98, 0.97, 0.97], "with_only_the_seven_nearest_put_down_to_the_array": 0.97, "with_the_array's_own_slowing": 0.92, "weight_kept_percent": 84, "on_the_dopant_percent": 4.0, "mostly_in_its_shell": "p", "on_the_replaced_atom_when_undoped_percent": 1.1}, "scattering_potential_for_holes_eV_ang3": 40.0, "notes": ["The dopant's effect on the Fermi level's depth is uncertain. Against the uniform background it's -0.07 eV by the sampled k-points, but -0.04 eV by the two cells' own k-meshes, of a depth of 0.49 eV."]}, "r²SCAN, a meta-GGA": {"k_mesh": "6×6×6, shifted off Γ", "spin": "It was run without spin.", "outcome": "Each dopant gives 1 free hole to the host's valence band, or 5.3×10²¹ cm⁻³.", "undoped_gap_eV": 4.99, "gap_change_eV": 0.009, "conduction_edge": {"shift_eV": 0.207, "weight_kept_percent": 99, "on_the_dopant_percent": 3.1}, "valence_edge": {"shift_eV": 0.198, "weight_kept_percent": 95, "on_the_dopant_percent": 2.5}, "free_holes": {"with_the_dopant": {"fermi_level_below_the_valence_edge_eV": 0.438, "fermi_level_below_the_conduction_edge_eV": 5.438, "optical_mass_in_electron_masses": 0.808, "unscreened_plasma_energy_eV": 3.01}, "undoped_in_a_uniform_background": {"gap_change_eV": 0.106, "fermi_level_below_the_valence_edge_eV": 0.501, "optical_mass_in_electron_masses": 0.762, "unscreened_plasma_energy_eV": 3.1}, "undoped_with_rigid_bands": {"fermi_level_below_the_valence_edge_eV": 0.505, "optical_mass_in_electron_masses": 0.755, "unscreened_plasma_energy_eV": 3.12, "states_at_the_fermi_level_per_eV_cm3": 1.6e+22}, "rigid_bands'_change_with_spin_orbit_coupling": {"fermi_level's_depth_eV": 0.007, "optical_mass_percent": 0}}, "band_at_the_fermi_surface": {"slope_over_the_undoped_band's": 0.93, "at_each_pair_of_k_points": [0.95, 0.94, 0.93, 0.93], "with_only_the_seven_nearest_put_down_to_the_array": 0.92, "with_the_array's_own_slowing": 0.88, "weight_kept_percent": 84, "on_the_dopant_percent": 3.9, "mostly_in_its_shell": "p", "on_the_replaced_atom_when_undoped_percent": 1.1}, "scattering_potential_for_holes_eV_ang3": 34.0, "notes": ["The dopant's effect on the Fermi level's depth is uncertain. Against the uniform background it's -0.06 eV by the sampled k-points, but -0.11 eV by the two cells' own k-meshes, of a depth of 0.44 eV."]}, "TASK, a meta-GGA made for band gaps": {"k_mesh": "6×6×6, shifted off Γ", "spin": "It was run without spin.", "outcome": "Each dopant gives 1 free hole to the host's valence band, or 5.3×10²¹ cm⁻³.", "undoped_gap_eV": 5.445, "gap_change_eV": 0.026, "conduction_edge": {"shift_eV": 0.221, "weight_kept_percent": 99, "on_the_dopant_percent": 2.9}, "valence_edge": {"shift_eV": 0.195, "weight_kept_percent": 95, "on_the_dopant_percent": 2.2}, "free_holes": {"with_the_dopant": {"fermi_level_below_the_valence_edge_eV": 0.454, "fermi_level_below_the_conduction_edge_eV": 5.924, "optical_mass_in_electron_masses": 0.771, "unscreened_plasma_energy_eV": 3.08}, "undoped_in_a_uniform_background": {"gap_change_eV": 0.115, "fermi_level_below_the_valence_edge_eV": 0.516, "optical_mass_in_electron_masses": 0.727, "unscreened_plasma_energy_eV": 3.18}, "undoped_with_rigid_bands": {"fermi_level_below_the_valence_edge_eV": 0.521, "optical_mass_in_electron_masses": 0.72, "unscreened_plasma_energy_eV": 3.19, "states_at_the_fermi_level_per_eV_cm3": 1.6e+22}}, "band_at_the_fermi_surface": {"slope_over_the_undoped_band's": 0.93, "at_each_pair_of_k_points": [0.95, 0.94, 0.93, 0.93], "with_only_the_seven_nearest_put_down_to_the_array": 0.92, "with_the_array's_own_slowing": 0.88, "weight_kept_percent": 85, "on_the_dopant_percent": 3.5, "mostly_in_its_shell": "p", "on_the_replaced_atom_when_undoped_percent": 1.0}, "scattering_potential_for_holes_eV_ang3": 33.0, "notes": ["The dopant's effect on the Fermi level's depth is uncertain. Against the uniform background it's -0.06 eV by the sampled k-points, but -0.11 eV by the two cells' own k-meshes, of a depth of 0.45 eV."]}, "LAK, a meta-GGA made for gaps and bonding": {"k_mesh": "6×6×6, shifted off Γ", "spin": "It was run without spin.", "outcome": "Each dopant gives 1 free hole to the host's valence band, or 5.3×10²¹ cm⁻³.", "undoped_gap_eV": 5.528, "gap_change_eV": -0.004, "conduction_edge": {"shift_eV": 0.202, "weight_kept_percent": 99, "on_the_dopant_percent": 3.1}, "valence_edge": {"shift_eV": 0.206, "weight_kept_percent": 95, "on_the_dopant_percent": 2.5}, "free_holes": {"with_the_dopant": {"fermi_level_below_the_valence_edge_eV": 0.447, "fermi_level_below_the_conduction_edge_eV": 5.971, "optical_mass_in_electron_masses": 0.803, "unscreened_plasma_energy_eV": 3.02}, "undoped_in_a_uniform_background": {"gap_change_eV": 0.107, "fermi_level_below_the_valence_edge_eV": 0.511, "optical_mass_in_electron_masses": 0.755, "unscreened_plasma_energy_eV": 3.12}, "undoped_with_rigid_bands": {"fermi_level_below_the_valence_edge_eV": 0.515, "optical_mass_in_electron_masses": 0.749, "unscreened_plasma_energy_eV": 3.13, "states_at_the_fermi_level_per_eV_cm3": 1.6e+22}}, "band_at_the_fermi_surface": {"slope_over_the_undoped_band's": 0.93, "at_each_pair_of_k_points": [0.94, 0.94, 0.93, 0.93], "with_only_the_seven_nearest_put_down_to_the_array": 0.92, "with_the_array's_own_slowing": 0.88, "weight_kept_percent": 84, "on_the_dopant_percent": 4.0, "mostly_in_its_shell": "p", "on_the_replaced_atom_when_undoped_percent": 1.1}, "scattering_potential_for_holes_eV_ang3": 34.0, "notes": ["The dopant's effect on the Fermi level's depth is uncertain. Against the uniform background it's -0.06 eV by the sampled k-points, but -0.11 eV by the two cells' own k-meshes, of a depth of 0.45 eV."]}, "agreement": "The methods agree on the number of free carriers. At the undoped lattice the gap narrows in HSE06, and changes by no more than 0.01 eV in r²SCAN and LAK, and widens in TASK. Against the rigid bands', the optical mass changes by no more than 8% in HSE06, r²SCAN, TASK and LAK."}, "run_times": ["PBEsol relaxation of a doped cell in VASP, 6 runs (64 atoms): 102 to 198 s each on 8 vCPUs (AMD EPYC, Intel Xeon).", "r²SCAN relaxation of a doped cell in VASP, 2 runs (32 to 64 atoms): 155 to 158 s each on 8 vCPUs (AMD EPYC).", "r²SCAN relaxation of a doped cell in VASP (64 atoms): 1,433 s on 32 vCPUs (AMD EPYC).", "r²SCAN bands of the doped cell in VASP (32 atoms): 151 s on 8 vCPUs (Intel Xeon).", "r²SCAN stress of the doped cell in VASP (32 atoms): 156 s on 8 vCPUs (Intel Xeon).", "r²SCAN stress of the undoped cell in VASP (32 atoms): 219 s on 8 vCPUs (AMD EPYC).", "r²SCAN bands of the undoped cell in VASP (32 atoms): 164 s on 8 vCPUs (Intel Xeon).", "r²SCAN bands of the undoped cell with carriers in a uniform background in VASP (32 atoms): 155 s on 8 vCPUs (Intel Xeon).", "TASK bands of the doped cell in VASP (32 atoms): 123 s on 8 vCPUs (Intel Xeon).", "TASK bands of the undoped cell in VASP (32 atoms): 114 s on 8 vCPUs (Intel Xeon).", "TASK bands of the undoped cell with carriers in a uniform background in VASP (32 atoms): 86 s on 8 vCPUs (AMD EPYC).", "LAK bands of the doped cell in VASP (32 atoms): 129 s on 8 vCPUs (Intel Xeon).", "LAK bands of the undoped cell in VASP (32 atoms): 155 s on 8 vCPUs (AMD EPYC).", "LAK bands of the undoped cell with carriers in a uniform background in VASP (32 atoms): 156 s on 8 vCPUs (AMD EPYC).", "HSE06 bands of the doped cell in VASP (32 atoms): 425 s on 16 vCPUs (AMD EPYC).", "HSE06 bands of the undoped cell in VASP (32 atoms): 509 s on 16 vCPUs (AMD EPYC).", "HSE06 bands of the undoped cell with carriers in a uniform background in VASP (32 atoms): 337 s on 16 vCPUs (Intel Xeon)."]}